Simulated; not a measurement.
{"title": "HF breaking the Ge–Ge dimer bond of (*Ge)₂(*GeH)GeCl, on Ge(100)-(2×1), with one H on each dimer atom", "sort": "cleavage of a dimer bond", "process": "chemical etching, by neutral molecules or atoms in a vacuum, with no ions, light or solvent", "equation": "(*Ge)₂(*GeH)GeCl + HF(g) → (*Ge)₂GeClF + *GeH₂", "notation": "A star marks an atom that is bound to the rest of the solid, a dot a dangling bond, and (g) one molecule or atom in the gas.", "surface": "Ge(100)-(2×1), with one H on each dimer atom. On the reacting Ge atom, Cl took the place of H.", "molecules": ["HF, hydrogen fluoride"], "series": [{"series": "A molecule breaks one of a surface atom's bonds (the proton's relay: none; the surface: Ge(100)-(2×1), with one H on each dimer atom; the site: 1; the bond: to *GeH (a dimer bond); the atom's end groups: Cl; the atom's bonds to the solid: 3)", "what_changes": "the etchant", "here": "HF"}, {"series": "A molecule breaks one of a surface atom's bonds (the etchant: HF; the proton's relay: none; the surface: Ge(100)-(2×1), with one H on each dimer atom; the site: 1; the bond: to *GeH (a dimer bond); the atom's bonds to the solid: 3)", "what_changes": "the atom's end groups", "here": "Cl"}, {"series": "A molecule breaks one of a surface atom's bonds (the etchant: HF; the proton's relay: none; the atom's end groups: Cl; the atom's bonds to the solid: 3; the kind of bond: one to the solid)", "what_changes": "the surface and its site, and where an atom has unlike bonds the one that breaks", "here": "Ge(100)-(2×1), with one H on each dimer atom; site 1; (*Ge)₂(*GeH)GeCl; bond to *GeH (a dimer bond)"}], "method": {"slab": "The slab was cut from the bulk crystal, with 7 atomic layers and an H-capped back. The lowest 2 layers and their H are held. For this record DFT relaxed all but the 32 held atoms of the slab's 80 (Ge₅₆H₂₃Cl), in a periodic cell of 11.31 by 11.31 Å at 90° (1.28 nm²) that is 25 Å high. The cell's sides and the held atoms' places were set beforehand, with our DFT code, another plane-wave PAW code.", "dft": "Plane-wave PAW DFT in VASP 6.6.1, with a cutoff of 500 eV, a 2×2 mesh of k-points shifted from Γ by 0.5 and 0.5 of a step, Gaussian smearing of 0.01 eV and a dipole correction. Each gas is one molecule in a box, at the same cutoff. The PAW datasets are VASP's Cl_h, F_GW_new, Ge_GW, Ge_d and H_GW, whose projectors are applied in real space on slabs. Of an element's two, the one with the d shell as valence is for its atoms in the bonds that the search named, those that leave, those bound to N, O or F before the step, and a gas's. Structures were converged on r²SCAN+rVV10's own forces, to 0.045 eV/Å unless a doubt says otherwise, by our optimiser, in which a learned potential only chooses the next point. A few later relaxations took BFGS steps instead. Each energy is then a single point from a fresh start, with its total moment held at a whole number. Where a closed shell on a slab had orbitals that polarise easily, or a narrow gap, a start with opposed moments was tried too, and a triplet if that won, if the gap was narrow or, in r²SCAN+rVV10, if one atom had filled and empty levels close together. A molecule with a small gap was tried at other total moments. Other methods began from r²SCAN+rVV10's moments, and on a slab kept an open shell's total. The lowest state is given, and that search can miss a lower one. The values in HSE06-D3(BJ), rev-vdW-DF2 and RPBE are such single points on r²SCAN+rVV10's structures, and not those methods' own minima or saddles. RPBE has no dispersion term, so can put a state that dispersion binds, as it does a large adsorbed molecule, far too high. Short launches in RPBE start each run, seed its spins, and print the charges of r²SCAN+rVV10's orbitals, which they then hold still. Their energies and forces, of which VASP can warn, aren't used. HSE06's exact exchange is on VASP's coarser grid (PRECFOCK = Fast), which by an estimate puts about 1% of such cases off by 0.02 to 0.05 eV, or over 10% of a small value.", "search": "Paths were searched with the potential PET-MAD (PET-MAD-S 1.6, learned from r²SCAN without spin), with D3(BJ) added. From 1 choice of reacting atoms it relaxed 97 poses with the bonds half made, tried to climb from 3 of them to saddles, and drove the bonds from 10 other starts, and found 13 paths, repeats included. 2 of the lowest paths were then tried in DFT. The record gives one that runs downhill from the gas if there is one, and otherwise the lowest, preferring those without side reactions. Each saddle has a negative curvature in DFT, and was followed down on both sides. A lower path, or another reaction altogether, may exist. Any barrier between the gas and the path's start wasn't searched for in DFT. Beside those counts, a second search from 23 new starts, with another learned potential, offered DFT one further path. The lowest product was also sought by a second search, from new starts. DFT also relaxed an adsorbed form that was built from a like step's. That gave the adsorbed complex.", "clusters": "A value “on a cluster” is the slab's in HSE06-D3(BJ), plus the named method's less HSE06-D3(BJ)'s on H14ClFGe9, which is cut from each structure around the reacting atoms, with H on its 12 cut bonds. A gas is its own cluster. Those runs are PySCF's, all-electron and scalar-relativistic (X2C), with density fitting and no counterpoise correction. The functionals are in x2c-TZVPPall with added diffuse functions, and the VV10 and rVV10 terms are evaluated on densities that were converged without them. Whatever the cluster leaves out, such as most of a molecule's binding by dispersion, stays the hybrid's. As a test of the cut, the change from r²SCAN+rVV10 to HSE06-D3(BJ) in the reaction energy differs by 0.04 eV between cluster and slab, or 8% of that value. In six steps of deposition, ωB97M-V's values on a cluster lay a mean 0.07 eV (6%) from its values on the whole slab in our DFT code, mostly binding more, and 0.19 eV (25%) for one adsorption.", "zero_point_terms": "They are harmonic, from the vibrations of 10 atoms at and around the reacting bonds, with all the others held. DFT's are from central differences of 0.03 Å, which soften the turning of an X–H, so that a free H₂'s or HF's reads up to about 200i cm⁻¹. "}, "known_errors": ["Where 17 saddles from the same search were set against experiments, mostly for small molecules on silicon and metals, r²SCAN+rVV10's energy from the gas was off by 0.38 eV on average (70% of their mean size), and too low in 16. Against seven measured activation energies of eliminations from silanes, halodisilanes and germanes in the gas, r²SCAN+rVV10 with zero-point terms was off by 0.18 eV on average (8%), and missed our mark on the changes between like reactions (0.28 eV off, or about 100% of their mean size). On those molecules ωB97M-V (7%) and CCSD(T) (5%) met our marks. The highest step of one atom's removal didn't predict the measured activation energies of eight whole etches of Si and SiO₂, and missed our mark. Three of those, all by halogens or their atoms, had a stage for which no path to a stable product was found, and the other five were off by 0.8 eV on average (about 80%). These checks, and any counts of repeated searches, are from calculations in our DFT code, another code. The quickest 26 of 28 steps that were searched afresh in both codes had the same sort of outcome, though in one a search found only a part of the path. Their r²SCAN+rVV10 barriers and other energies differed by a mean 0.018 eV (under 2%), and by at most 0.05 eV but for two reaction energies (0.13 and 0.28 eV), whose searches probably found different products. The other 2 weren't compared.", "In a random 44 steps with a whole barrier, a harder search from another seed moved that by a mean 0.04 eV (3%), and lowered no highest saddle by over 0.05 eV, but in two it found only a barrier 0.3 or 0.5 eV (5 or 48%) higher. Of eight with a partial or stray path, it lowered one by 1.05 eV (75% of those barriers' mean). Of 11 with no barrier, it gave a saddle in one. ", "Energies are electronic ones, extrapolated to no smearing, with no zero-point, thermal or entropy terms and no spin–orbit coupling. They hold for this slab and coverage, and the slab's size wasn't varied for this case."], "reacting_bonds": {"mechanism_searched": "The reacting Ge atom gains F, and the Ge atom from which it parts gains H.", "site_and_mechanism": "directly", "bonds_to_form": ["Ge49–F81", "Ge52–H82"], "bonds_to_break": ["F81–H82", "Ge49–Ge52"]}, "outcome": "One saddle was found on the path.", "values": [{"quantity": "barrier", "definition": "The energy of the saddle less that of the adsorbed complex. The path itself starts 0.07 eV above the latter, and no barrier between those two was calculated.", "eV": {"r²SCAN+rVV10": 1.57, "HSE06-D3(BJ)": 1.65, "rev-vdW-DF2": 1.43, "RPBE": 1.6, "ωB97M-V on a cluster": null}, "agreement": "The slab's 3 methods with dispersion span 0.22 eV, or 14% of r²SCAN+rVV10's value.", "zero_point_term_to_add_eV": {"r²SCAN+rVV10": -0.07}}, {"quantity": "saddle's energy from the gas", "definition": "The energy of the saddle less that of the reactants apart. It's negative where the saddle lies below the gas's level.", "eV": {"r²SCAN+rVV10": 1.11, "HSE06-D3(BJ)": 1.27, "rev-vdW-DF2": 1.01, "RPBE": 1.48, "ωB97M-V on a cluster": 1.31}, "agreement": "The slab's 3 methods with dispersion agree on the sign, and span 0.26 eV, or 23% of r²SCAN+rVV10's value. RPBE, without dispersion, has the same sign as r²SCAN+rVV10.", "zero_point_term_to_add_eV": {"r²SCAN+rVV10": -0.02}}, {"quantity": "reverse barrier", "definition": "The energy of the saddle less that of the path's end.", "eV": {"r²SCAN+rVV10": 1.56, "HSE06-D3(BJ)": 1.56, "rev-vdW-DF2": 1.36, "RPBE": 1.38, "ωB97M-V on a cluster": 1.79}, "agreement": "The slab's 3 methods with dispersion span 0.20 eV, or 13% of r²SCAN+rVV10's value.", "zero_point_term_to_add_eV": {"r²SCAN+rVV10": -0.03}}, {"quantity": "adsorption energy", "definition": "The energy of the adsorbed complex less that of the reactants apart. It's negative where the gas binds, before it reacts. Only places near the reacting sites were searched.", "eV": {"r²SCAN+rVV10": -0.45, "HSE06-D3(BJ)": -0.38, "rev-vdW-DF2": -0.42, "RPBE": -0.13, "ωB97M-V on a cluster": null}, "agreement": "The slab's 3 methods with dispersion agree on the sign, and span 0.07 eV, or 16% of r²SCAN+rVV10's value. RPBE, without dispersion, has the same sign as r²SCAN+rVV10.", "zero_point_term_to_add_eV": {"r²SCAN+rVV10": 0.06}}, {"quantity": "reaction energy", "definition": "The energy of the path's end less that of the reactants apart. It's negative where the step releases energy. The product is the minimum in which this path ends, and may not be the lowest.", "eV": {"r²SCAN+rVV10": -0.45, "HSE06-D3(BJ)": -0.3, "rev-vdW-DF2": -0.35, "RPBE": 0.09, "ωB97M-V on a cluster": -0.48}, "agreement": "The slab's 3 methods with dispersion agree on the sign, and span 0.15 eV, or 33% of r²SCAN+rVV10's value. RPBE, without dispersion, has the opposite sign to r²SCAN+rVV10.", "zero_point_term_to_add_eV": {"r²SCAN+rVV10": 0.01}}], "rate_constants": {"about": "log₁₀ of rates in s⁻¹ over one saddle at one site, by harmonic transition-state theory. Each takes its method's energies, and r²SCAN+rVV10's quantum vibrations of the atoms that the zero-point terms cover, with those under 50 cm⁻¹ raised to that. The spread is that of the methods with dispersion. It isn't the whole error, since tunnelling, other paths, anharmonic motion and the other atoms' entropy are left out. None is given where a barrier is too low for the theory, or from a molecule that the method binds by under 3kT. They haven't been checked against measurements, and aren't rates of growth or etching.", "tables": [{"of": "From the gas over the saddle. It's for a free site and an ideal gas at 1 Torr, and holds while adsorbed molecules mostly desorb again. None is given where they would mostly fill the site.", "rates": [{"celsius": 25, "log10_per_second": {"r²SCAN+rVV10": -15.1, "HSE06-D3(BJ)": -17.7, "rev-vdW-DF2": -13.3, "RPBE": -21.3, "ωB97M-V on a cluster": -18.5}, "spread_in_decades": 5.2}, {"celsius": 250, "log10_per_second": {"r²SCAN+rVV10": -7.2, "HSE06-D3(BJ)": -8.7, "rev-vdW-DF2": -6.2, "RPBE": -10.7, "ωB97M-V on a cluster": -9.1}, "spread_in_decades": 2.9}, {"celsius": 600, "log10_per_second": {"r²SCAN+rVV10": -2.9, "HSE06-D3(BJ)": -3.8, "rev-vdW-DF2": -2.3, "RPBE": -5.0, "ωB97M-V on a cluster": -4.1}, "spread_in_decades": 1.8}]}, {"of": "From the adsorbed complex over the saddle. The molecule can desorb instead, so this doesn't rank gases by how readily they react.", "rates": [{"celsius": 25, "log10_per_second": {"r²SCAN+rVV10": -12.8, "HSE06-D3(BJ)": -14.2, "rev-vdW-DF2": -10.4, "RPBE": null}, "spread_in_decades": 3.8}, {"celsius": 250, "log10_per_second": {"r²SCAN+rVV10": -1.9, "HSE06-D3(BJ)": -2.7, "rev-vdW-DF2": -0.6, "RPBE": null}, "spread_in_decades": 2.1}, {"celsius": 600, "log10_per_second": {"r²SCAN+rVV10": 3.9, "HSE06-D3(BJ)": 3.4, "rev-vdW-DF2": 4.7, "RPBE": null}, "spread_in_decades": 1.3}]}, {"of": "Backwards from the path's end over the saddle.", "rates": [{"celsius": 25, "log10_per_second": {"r²SCAN+rVV10": -13.2, "HSE06-D3(BJ)": -13.2, "rev-vdW-DF2": -9.7, "RPBE": -10.1, "ωB97M-V on a cluster": -17.1}, "spread_in_decades": 7.4}, {"celsius": 250, "log10_per_second": {"r²SCAN+rVV10": -1.9, "HSE06-D3(BJ)": -1.9, "rev-vdW-DF2": 0.1, "RPBE": -0.1, "ωB97M-V on a cluster": -4.1}, "spread_in_decades": 4.2}, {"celsius": 600, "log10_per_second": {"r²SCAN+rVV10": 4.2, "HSE06-D3(BJ)": 4.2, "rev-vdW-DF2": 5.4, "RPBE": 5.2, "ωB97M-V on a cluster": 2.8}, "spread_in_decades": 2.6}]}]}, "notes": ["A separate search over sites and conformers found no product of this equation alone that lies more than 0.05 eV below this path's.", "ωB97M-V on a cluster gave no energy for the adsorbed complex. That calculation wasn't run."], "states": {"about": "All of these are r²SCAN+rVV10's, unless a key names another method. An atom's number is its place in the cell, and a bonded neighbour is any atom within about 1.3 times the sum of the covalent radii, which at a saddle can be a mere contact. Energies count from the surface before the step, with any arriving gas far away. An imaginary wavenumber is from DFT's curvature along a direction that the optimiser's model gave, so its size is roughly a lower limit. Stiff vibrations are the harmonic ones above 1300 cm⁻¹, of the atoms around the reacting bonds alone. A slab's gap and edges are those of the whole thin slab at its k-points, surface states and underside included, so they aren't the material's own. Those points omit Γ, so they can overstate even the slab's gap, and serve only to compare states. Where a molecule has no bound empty level, its LUMO is a state of its box. The dipole is the whole cell's, and is positive where its positive end is on top. Bader's charges are left out where their basins were doubtful, and on a slab with covalent bonds between like atoms, where their signs can mislead. Hirshfeld's are on another scale, and are usually several times smaller. ", "in_order": [{"state": "the surface before the step", "is": "a minimum", "lengths_Å": {"Ge49–Ge52": 2.51}, "stiff_vibrations_per_cm": [2064], "bonded_neighbours_Å": {"Ge49": "Cl80 2.19, Ge41 2.45, Ge42 2.45, Ge52 2.51", "Ge52": "H75 1.54, Ge45 2.45, Ge44 2.45, Ge49 2.51"}, "hirshfeld_charges_e": {"Ge49": 0.1, "Ge52": 0.06}, "gap_eV": {"r²SCAN+rVV10": 1.39, "HSE06-D3(BJ)": 1.75}, "band_edges_from_the_vacuum_eV": {"r²SCAN+rVV10": {"highest_filled": -5.22, "lowest_empty": -3.83}, "HSE06-D3(BJ)": {"highest_filled": -5.42, "lowest_empty": -3.67}}, "dipole_e_Å": -0.24}, {"state": "the arriving gas", "is": "a molecule of HF", "lengths_Å": {"F81–H82": 0.92}, "stiff_vibrations_per_cm": [4055], "bonded_neighbours_Å": {"F81": "H82 0.92", "H82": "F81 0.92"}, "hirshfeld_charges_e": {"F81": -0.22, "H82": 0.22}, "homo_lumo_gap_eV": {"r²SCAN+rVV10": 9.72, "HSE06-D3(BJ)": 10.73}}, {"state": "the adsorbed complex", "is": "a minimum off the path, the lowest that was found with the gas whole, which may lie at another site", "energy_eV": -0.45, "lengths_Å": {"F81–H82": 0.94, "H82–Cl80": 2.07, "F81–Ge46": 3.2}, "stiff_vibrations_per_cm": [2063, 3527], "bonded_neighbours_Å": {"Ge46": "Ge54 2.45, Ge53 2.45, Ge38 2.45, Ge33 2.47", "Cl80": "Ge49 2.24", "F81": "H82 0.94", "H82": "F81 0.94"}, "hirshfeld_charges_e": {"Ge46": 0.01, "Cl80": -0.12, "F81": -0.19, "H82": 0.12}, "gap_eV": {"r²SCAN+rVV10": 1.39, "HSE06-D3(BJ)": 1.75}, "dipole_e_Å": -0.19}, {"state": "the path's start", "is": "a minimum", "energy_eV": -0.39, "lengths_Å": {"Ge49–F81": 3.49, "Ge52–H82": 3.38, "F81–H82": 0.94, "Ge49–Ge52": 2.51}}, {"state": "the saddle", "is": "a saddle", "energy_eV": 1.11, "lengths_Å": {"Ge49–F81": 2.22, "Ge52–H82": 2.05, "F81–H82": 1.01, "Ge49–Ge52": 3.23}, "angles_deg": {"H82–F81–Ge49": 84, "Ge52–Ge49–F81": 64, "F81–H82–Ge52": 165, "Ge49–Ge52–H82": 46}, "stiff_vibrations_per_cm": [1975, 2348], "bonded_neighbours_Å": {"Ge49": "Cl80 2.21, F81 2.22, Ge41 2.45, Ge42 2.45", "Ge52": "H75 1.56, Ge45 2.43, Ge44 2.43", "F81": "H82 1.01, Ge49 2.22", "H82": "F81 1.01"}, "hirshfeld_charges_e": {"Ge49": 0.22, "Ge52": -0.01, "F81": -0.15, "H82": 0.08}, "gap_eV": {"r²SCAN+rVV10": 1.18, "HSE06-D3(BJ)": 1.55}, "dipole_e_Å": -0.24}, {"state": "the path's end", "is": "a minimum", "energy_eV": -0.45, "lengths_Å": {"Ge49–F81": 1.77, "Ge52–H82": 1.52, "F81–H82": 2.39, "Ge49–Ge52": 4.3}, "stiff_vibrations_per_cm": [2049, 2148], "bonded_neighbours_Å": {"Ge49": "F81 1.77, Cl80 2.17, Ge42 2.43, Ge41 2.43", "Ge52": "H82 1.52, H75 1.54, Ge45 2.44, Ge44 2.44", "F81": "Ge49 1.77", "H82": "Ge52 1.52"}, "hirshfeld_charges_e": {"Ge49": 0.26, "Ge52": 0.11, "F81": -0.23, "H82": -0.05}, "gap_eV": {"r²SCAN+rVV10": 1.48, "HSE06-D3(BJ)": 1.84}, "dipole_e_Å": -0.26}]}, "structures": {"about": "Positions in Å of the reacting groups and the atoms that hold them, with the vacuum along +z. The minima and saddles are r²SCAN+rVV10's. The slab is periodic in its plane, so two bonded atoms may be printed a cell apart.", "the path's start": "Ge41 4.29 4.14 14.03; Ge42 7.17 7.03 14.00; Ge44 6.98 1.48 14.05; Ge45 9.83 4.32 14.02; Ge49 6.22 5.11 15.18; Ge52 7.98 3.34 15.28; H75 8.33 3.04 16.75; Cl80 5.69 5.70 17.28; F81 5.65 2.73 17.66; H82 5.66 3.67 17.71", "the saddle": "Ge41 4.25 4.08 13.98; Ge42 7.23 7.07 13.98; Ge44 7.03 1.50 14.04; Ge45 9.81 4.28 14.04; Ge49 5.81 5.50 15.22; Ge52 8.10 3.22 15.40; H75 8.89 2.43 16.48; Cl80 4.49 6.85 16.35; F81 6.36 4.85 17.27; H82 7.00 4.24 16.79", "the path's end": "Ge41 4.23 4.14 13.98; Ge42 7.17 7.09 13.98; Ge44 7.03 1.46 14.05; Ge45 9.85 4.29 14.05; Ge49 5.70 5.61 15.24; Ge52 8.74 2.57 15.38; H75 9.83 1.48 15.47; Cl80 4.61 6.71 16.76; F81 6.74 4.59 16.23; H82 8.37 2.94 16.81"}, "run_times": ["search for the step's paths with the learned potential PET-MAD and D3(BJ) (82 atoms): 1,311 s on 16 vCPUs (AMD EPYC).", "starts for a second search with the learned potential PET-MAD and D3(BJ) (82 atoms): 185 s on 8 vCPUs (Intel Xeon).", "searches for saddles and their ends with a learned potential, and not DFT (82 atoms): 33 s on one shared H100.", "single points on a second search's paths with the learned potential PET-MAD and D3(BJ) (82 atoms): 60 s on 4 vCPUs (AMD EPYC).", "search for the lowest product with the learned potential PET-MAD and D3(BJ) (82 atoms): 129 s on 16 vCPUs (Intel Xeon).", "first guesses at the step's saddles with the learned potential PET-MAD and D3(BJ) (82 atoms): 341 s on 16 vCPUs (AMD EPYC).", "relaxations with a learned potential, and not DFT (82 atoms): 37 s on one shared H100.", "checks of the proposed structures with the learned potential PET-MAD and D3(BJ) (82 atoms): 13 s on 8 vCPUs (Intel Xeon).", "single points of a molecule or a capped cluster in HSE06-D3(BJ), ωB97M-V, r²SCAN+rVV10, in a triple-zeta basis, in PySCF (23 atoms): 425 s on 16 vCPUs (Intel Xeon).", "single points of a molecule or a capped cluster in HSE06-D3(BJ), ωB97M-V, r²SCAN+rVV10, in a triple-zeta basis, in PySCF (2 atoms): 10 s on 8 vCPUs (AMD EPYC).", "single points of a molecule or a capped cluster in HSE06-D3(BJ), ωB97M-V, r²SCAN+rVV10, in a triple-zeta basis, in PySCF, 2 runs (25 atoms): 314 to 329 s each on 32 vCPUs (Intel Xeon)."]}